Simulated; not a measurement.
{"property": "capture of carriers at a defect's level", "host": "β-Ga₂O₃", "formula": "Ga2O3", "space_group": "C2/m", "defect": "Al on a site of Ga next to Mg on a site of Ga", "symbol": "Al_Ga–Mg_Ga", "level": "(+1/0)", "lies_on": "site 2 of Ga's 2 kinds (6 O at a mean 2.00 Å in the crystal) and site 2 of Ga's 2 kinds (6 O at a mean 2.00 Å in the crystal)", "series": ["Capture at the levels of Al_Ga–Mg_Ga in β-Ga₂O₃", "Capture at the (+1/0) level of Al_Ga in β-Ga₂O₃, alone and with a neighbouring defect", "Capture at the (+1/0) level of Mg_Ga in β-Ga₂O₃, alone and with a neighbouring defect"], "method": "Every value is calculated by DFT, and not measured, in our plane-wave PAW DFT code. Each is under its method's name: the screened hybrid HSE06; DD-r²SCAN, which is r²SCAN with a share of 1/ε∞ = 0.265 of unscreened exact exchange; the middle-range hybrid HISS; or plain r²SCAN, whose gap is too narrow. The cell has 170 sites, on r²SCAN's lattice, with one mean-value k-point and smooth cutoffs centred on 510 eV (HSE06 and HISS) and 540 eV (DD-r²SCAN and r²SCAN). Each charge's start came from a search of many sites, shapes and spins in r²SCAN and HSE06, on an earlier build. HSE06 relaxed those starts. To find two states that a downhill path joins, one charge's structure is then given the other charge and relaxed. Each method relaxed both states at those spins, and followed each along the line through the minima, with closed shells kept unpolarised. Lower electronic states were searched for at both minima's structures, and not at the other points. The points take a looser SCF tolerance than the default, which moved a test's energy by under 0.2 meV. Where the carrier leaves its orbital on the defect, the difference of the two curves is extended as a straight line. Levels have Kumagai and Oba's correction (Phys. Rev. B 89, 195205), and count from that method's own band edges. The ions beyond the cell are added, as a second vibration that a point charge displaces, to the relaxation energies, Huang–Rhys factors, light, barriers and cross-sections. Cross-sections follow Alkauskas, Yan and Van de Walle (Phys. Rev. B 90, 075202), on each method's anharmonic curves. All take HSE06's electron–phonon coupling with the bands within 26 meV of the edge, uncorrected for the cell's charge, and a point charge's Sommerfeld factor at HSE06's harmonic mean mass. That analysis is by our own code. There is no spin–orbit coupling, dispersion term, vibrational entropy or narrowing of the gap by vibrations.", "lab_check": {"result": "This kind missed most of the marks that were set before it was compared with measurements. Only its levels passed. The figures are HSE06's, mostly for Si, Ge and GaN, and no gate oxide or silicon nitride was checked.", "levels": "Passed in HSE06 and DD-r²SCAN, and missed in the other two. 55 of 57 were found, and missed by 0.13 eV on average (10% of the gap), and by up to 0.67. DD-r²SCAN's missed by 0.13, HISS's by 0.18 and r²SCAN's by 0.28. Differences within a host missed by 0.14 eV, which is 90% of their mean size, though those over 0.2 eV had the right sign in 93% of pairs. The only three in oxides (Ga₂O₃ and ZnO) were all about 0.4 eV too shallow (34 to 71% of their depth). HSE06's gaps of GaN and AlN are 8% too narrow, and the other hybrids' 5 to 16% too wide. Oxides' gaps may be further off.", "relaxation_energies": "Missed. 20 were too large by 0.17 eV on average (53% of the measured mean), as an offset and not a factor, and the other hybrids' were larger still. In GaN about 0.07 eV of that comes from how the measured ones are defined. Changes within a host were good to 28%, and those over 0.1 eV had the right sign in 96% of pairs. Ten phonon energies were 37% too low, largely as they leave out the ions beyond the cell.", "light": "Missed. All 16 energies were too low, by 0.45 eV on average (17%; DD-r²SCAN's missed by 12% and HISS's by 11%) and by up to 1.3 in ZnO, though changes over 0.2 eV within a host all had the right sign. Ten widths in GaN were within 11% on average, but their order was unreliable.", "cross_sections": "Missed badly. 30 of 44 got a value. The 16 that release under three times their relaxation energy were off by a median factor of 10, and by up to 10⁵. The other 14 were off by a median factor of about 6,000, and by up to 10¹⁰ or more, nearly all too low, as were all 7 at attractive centres.", "barriers": "Missed. The cross-sections' own had a value for only 11, which missed by 0.02 eV on average, or as much as their size. Of the 16 classical barriers on the curves, 8 were under 0.1 eV, and the rest were 0.12 to 2.3 eV. So a high barrier or a small cross-section here doesn't show that the real capture is slow."}, "known_error": "A random sample, of 69 levels of 25 defects, was repeated in HSE06 in a cell about twice as large, at one k-point. In gaps over 2 eV the levels moved by 0.3% of the gap on average, the relaxation energies by 1.5% of their mean and the barriers by 5% of theirs. In narrower gaps those were 1.3%, 7% and 27%, the last mostly in a few cases. Cross-sections typically moved under twofold, but at worst by over 10⁵ (in Ge). By the later, fuller set of those repeats, about one in nine distances between the minima, and one in seven Huang–Rhys factors, moved by 10% or more. Searching 26 crossings in all coordinates changed their barriers by about 20% of their mean, and lowered 5 by over 0.1 eV. In a small cell, VASP's HSE06 repeated 172 sums of the two relaxation energies to 0.3% of their mean in the wider gaps, and to 0.5% in the narrower. In one more it ended in another electronic state, and was 55% higher. A barrier that rests on an extended curve is rough. Searching 61 defects again, with three times the random moves, found a lower state at 7 of their 183 stable charges (4%).", "definitions": "Q is the mass-weighted distance along the straight line from the higher charge's minimum (x = 0) to the lower's (x = 1). A charge's relaxation energy is its energy at the other's structure above its own minimum. Its phonon energy is from the cell's curvature along Q about that minimum, and its Huang–Rhys factor counts the phonons in its relaxation. A barrier on the curves is the least classical energy at which the two states meet, with the carrier at its band's edge. Tunnelling or a crossing off the line can make a real activation energy far lower, and a repulsive centre's field adds to it. Marcus's is (released − λ)²/4λ, for the mean relaxation energy λ, where the two are within twofold. A capture is inverted if it releases more than the final charge's relaxation energy. Light's energies are vertical ones, between the level and that band's edge. They're given where they lie in the gap and both charges keep the carrier on the defect, and don't show that it glows. A width is at half height, for a Gaussian. It takes one vibration along the line for all those in the cell, and so is narrower than they would give wherever soft and stiff ones both take part. A cross-section is for direct capture by many phonons alone, into one final structure, and is the coefficient over √(3kT/m), with the density-of-states mass. It leaves out capture through excited or hydrogen-like states, other vibrations, Auger capture and light, so a real one can be far larger. The carrier is taken to be in its band, though many oxides trap holes by themselves. A host's atom between the sites, with an empty site beside it, has sometimes just swung aside by about 1 Å, with its bonds whole. A small v is a vacancy.", "notes_with_values_in_HSE06_unless_they_name_another_method": ["In this host HSE06 traps a hole with no defect, about 0.24 eV from its band's edge. So a defect binds one only by as much as its level is deeper than that.", "Some of these results are doubtful; see the notes after them."], "band_gap_eV": {"HSE06": 4.21, "DD-r²SCAN": 5.54, "HISS": 5.39, "r²SCAN": 3.02}, "level_above_valence_band_eV": {"HSE06": 0.55, "DD-r²SCAN": 1.34, "HISS": 1.17, "r²SCAN": -0.1}, "distance_between_the_minima_u½Å": {"HSE06": 2.37, "DD-r²SCAN": 2.5, "HISS": 2.56, "r²SCAN": 0.41}, "longest_move_of_an_atom_Å": {"HSE06": 0.2, "DD-r²SCAN": 0.21, "HISS": 0.22, "r²SCAN": 0.02}, "part_of_each_relaxation_energy_from_ions_beyond_the_cell_eV": 0.3, "states": [{"charge": 1, "net_spin_μB": 2, "structure_in_HSE06": "One Mg lies on a 6-fold site of Ga, with 6 O at 1.96 to 2.16 Å. One Al lies on a 6-fold site of Ga, with 6 O at 1.88 to 2.00 Å. Those two atoms are 3.12 Å apart.", "relaxation_is_a_rough_one_from_an_extended_curve_in": "HSE06", "relaxation_energy_eV": {"HSE06": 0.95, "DD-r²SCAN": 1.25, "HISS": 1.38, "r²SCAN": 0.31}, "phonon_energy_meV": {"HSE06": 35, "DD-r²SCAN": 37, "HISS": 37, "r²SCAN": 29}, "Huang_Rhys_factor": {"HSE06": 23.0, "DD-r²SCAN": 30.0, "HISS": 33.0, "r²SCAN": 4.3}}, {"charge": 0, "net_spin_μB": 1, "structure_in_HSE06": "One Mg lies on a 6-fold site of Ga, with 6 O at 1.98 to 2.16 Å. One Al lies on a 6-fold site of Ga, with 6 O at 1.84 to 2.04 Å. Those two atoms are 2.94 Å apart.", "relaxation_energy_eV": {"HSE06": 1.24, "DD-r²SCAN": 1.49, "HISS": 1.55, "r²SCAN": 0.32}, "phonon_energy_meV": {"HSE06": 42, "DD-r²SCAN": 42, "HISS": 43, "r²SCAN": 34}, "Huang_Rhys_factor": {"HSE06": 26.0, "DD-r²SCAN": 32.0, "HISS": 33.0, "r²SCAN": 4.4}}], "electron_capture": {"reaction": "Al_Ga–Mg_Ga(+1) + e⁻ → Al_Ga–Mg_Ga(0)", "centre": "attractive", "energy_released_eV": {"HSE06": 3.66, "DD-r²SCAN": 4.2, "HISS": 4.22, "r²SCAN": 3.13}, "barrier_rests_on_an_extended_curve_in": "HSE06, DD-r²SCAN, HISS and r²SCAN", "barrier_on_the_curves_eV": {"r²SCAN": "over 2.5"}, "Marcus's_barrier_eV": {"HSE06": 1.51, "DD-r²SCAN": 1.47, "HISS": 1.3, "r²SCAN": "over 2.5"}, "emitted_light_eV": {"HSE06": 2.43, "DD-r²SCAN": 2.72, "HISS": 2.67, "r²SCAN": 2.8}, "its_width_at_0_K_eV": {"DD-r²SCAN": 0.62, "HISS": 0.63, "r²SCAN": 0.37}, "absorbed_light_that_frees_the_carrier_eV": {"DD-r²SCAN": 5.45}, "doubts_on_the_cross_section": "The coupling along the line is very weak, as it is where symmetry forbids it, so other vibrations, or a band just past the edge, may carry the capture. The coupling was taken at a minimum beyond the stretch over which the curves follow one orbital, so it may be another orbital's. An attractive centre often captures much faster through its hydrogen-like states.", "direct_multiphonon_cross_section_at_300_K_cm²": {"HSE06": "under 1e-24", "DD-r²SCAN": "under 1e-24", "HISS": "under 1e-24", "r²SCAN": "under 1e-24"}, "in_HSE06": {"coupling_eV_per_u½Å": 0.0013, "coupling_taken_at": "Al_Ga–Mg_Ga(+1)", "Sommerfeld_factor_at_300_K": 7.7}}, "hole_capture": {"reaction": "Al_Ga–Mg_Ga(0) + h⁺ → Al_Ga–Mg_Ga(+1)", "centre": "neutral", "energy_released_eV": {"HSE06": 0.55, "DD-r²SCAN": 1.34, "HISS": 1.17, "r²SCAN": -0.1}, "barrier_rests_on_an_extended_curve_in": "HSE06 and DD-r²SCAN", "barrier_on_the_curves_eV": {"HSE06": 0.06, "DD-r²SCAN": 0.0, "HISS": 0.01}, "Marcus's_barrier_eV": {"HSE06": 0.07, "DD-r²SCAN": 0.0, "HISS": 0.01, "r²SCAN": 0.14}, "emitted_light_eV": {"DD-r²SCAN": 0.09}, "absorbed_light_that_frees_the_carrier_eV": {"HSE06": 1.78, "DD-r²SCAN": 2.83, "HISS": 2.72, "r²SCAN": 0.22}, "doubts_on_the_cross_section": "The coupling was taken at a minimum beyond the stretch over which the curves follow one orbital, so it may be another orbital's. A value over 1.1e-14 cm² passes what s-wave scattering allows at 300 K, so it only shows that the capture is very fast.", "direct_multiphonon_cross_section_at_300_K_cm²": {"HSE06": 7.6e-15, "DD-r²SCAN": 5e-14, "HISS": 3.6e-14, "r²SCAN": 1.3e-17}, "its_range_among_the_hybrids_in_decades": 0.8, "in_HSE06": {"coupling_eV_per_u½Å": 0.044, "coupling_taken_at": "Al_Ga–Mg_Ga(+1)", "Sommerfeld_factor_at_300_K": 1.0, "coefficient_at_300_K_cm³_per_s": 4.6e-08, "cross_section_cm²": {"150 K": 7.7e-15, "450 K": 8e-15}, "its_activation_energy_near_300_K_eV": 0.0}}, "agreement_between_methods": {"the_level_lies": {"in the gap's lower half": "HSE06, DD-r²SCAN and HISS", "outside the gap": "r²SCAN"}, "the_lower_barrier_on_the_curves_is": {"the hole's": "HSE06, DD-r²SCAN, HISS and r²SCAN"}, "the_electron's_capture_is": {"inverted": "HSE06, DD-r²SCAN, HISS and r²SCAN"}, "the_hole's_capture_is": {"not inverted": "HSE06, HISS and r²SCAN", "inverted": "DD-r²SCAN"}, "range_of_λ_among_the_hybrids_as_percent_of_its_mean": 28}, "atoms_in_HSE06": {"orbital_that_takes_the_carrier": "By Löwdin's projections at x = 0.5 and one k-point, which can make like atoms differ, it has 66% on O7 (mostly p) and 7% on O1 (mostly p), and 2% on the half of the atoms that is furthest from the defect.", "bonds_and_near_distances_that_change_most_Å_from_+1_to_0": ["O7–Al1 2.000 → 1.840", "O7–Mg1 2.160 → 2.016", "Ga2–O7 1.928 → 1.799", "O3–Al1 1.909 → 2.035", "O9–Mg1 2.060 → 2.160", "O4–Ga1 2.141 → 2.061"], "columns": "atom | place at x = 0, in Å from the defect's middle | move to x = 1, in Å | moments at x = 0 and 1, in μB | Bader charges likewise", "nearest_atoms": ["Mg1 | -0.01 -1.56 0.02 | 0.03 0.07 -0.10 | 0.01 0.01 | 1.75 1.75", "Al1 | 0.01 1.56 -0.02 | 0.02 -0.10 -0.12 | 0.01 0.00 | 2.59 2.59", "O1 | -1.80 1.43 -0.48 | -0.03 0.03 0.02 | 0.05 0.00 | -1.41 -1.43", "O2 | 0.33 2.94 -1.25 | 0.01 0.00 -0.03 | 0.00 0.00 | -1.44 -1.44", "O3 | -0.15 2.96 1.27 | 0.00 -0.01 -0.03 | 0.00 0.00 | -1.44 -1.42", "O4 | 1.87 1.45 0.47 | 0.02 0.03 0.04 | 0.02 0.00 | -1.43 -1.43", "O5 | -0.14 0.08 1.26 | 0.01 -0.01 0.02 | 0.00 0.00 | -1.48 -1.47", "O6 | -1.88 -1.58 -0.55 | -0.02 -0.02 0.02 | 0.05 0.03 | -1.38 -1.38", "O7 | 0.29 0.09 -1.35 | 0.10 -0.01 0.05 | 0.80 0.00 | -0.89 -1.52", "O8 | 1.94 -1.57 0.53 | 0.02 -0.02 0.03 | 0.02 0.01 | -1.40 -1.40", "O9 | -0.13 -3.18 1.28 | 0.00 0.01 -0.02 | 0.00 0.00 | -1.39 -1.38", "O10 | 0.32 -3.14 -1.39 | 0.01 -0.01 -0.01 | 0.82 0.82 | -0.82 -0.82", "Ga1 | 1.76 3.00 1.95 | -0.01 -0.02 -0.02 | 0.00 0.00 | 2.05 2.05", "Ga2 | -0.12 -0.04 -3.23 | 0.06 0.01 0.19 | 0.01 0.00 | 1.98 1.97", "O11 | 2.76 1.43 -2.53 | 0.05 0.03 -0.01 | 0.02 0.00 | -1.33 -1.34"]}, "curves_in_HSE06": {"columns": "x | Q in u½Å | the cell's energy in eV above its own minimum, of Al_Ga–Mg_Ga(+1) | of Al_Ga–Mg_Ga(0). Brackets mark a point that the curve leaves out, as one charge's electrons are changing their state there or before it, and a dash one that wasn't obtained.", "points": ["-1.79 | -4.25 | 2.601 | –", "-1.31 | -3.11 | 1.398 | –", "-0.86 | -2.03 | 0.599 | –", "-0.42 | -1.01 | 0.146 | (1.271)", "0.00 | 0.00 | 0.000 | (0.939)", "0.25 | 0.59 | 0.049 | 0.598", "0.50 | 1.19 | 0.189 | 0.274", "0.75 | 1.78 | 0.384 | 0.070", "1.00 | 2.37 | (0.564) | 0.000", "1.36 | 3.21 | (0.795) | 0.152", "1.70 | 4.03 | – | 0.615", "2.04 | 4.84 | – | 1.416", "2.39 | 5.66 | – | 2.618"]}, "host_crystal": {"primitive_cell_Å": ["0.0000 3.0398 0.0000", "-1.3888 0.0000 5.6410", "6.1283 -1.5199 0.0022"], "supercell_matrix": [[-2, -2, -1], [-4, 1, 0], [1, -1, -2]], "nearest_image_Å": 12.6, "means_over_directions_in_r²SCAN": {"optical_permittivity": 3.78, "static_permittivity": 11.0, "mean_longitudinal_optical_phonon_meV": 80}, "masses_of_one_band_and_valley_in_HSE06": {"electron": {"density_of_states": 0.27, "harmonic_mean": 0.27}, "hole": {"density_of_states": 3.7, "harmonic_mean": 3.6}}}, "notes_on_the_results": {"notes_with_values_in_HSE06_unless_they_name_another_method": ["This Al_Ga–Mg_Ga(0) lies 0.03 eV above the lowest that was found at that charge. The level between the two charges' lowest states is at 0.51 eV from the valence band's edge.", "In HSE06 and DD-r²SCAN the carrier changes its orbital on the defect between the minima. The curves keep to one orbital, so barriers beyond that change are less sure.", "In r²SCAN the level lies outside the gap, so one of the two charges would give up its carrier to a band.", "In r²SCAN the carrier's orbital reaches across much of the cell, so its values may depend on the cell's size."]}, "run_times": ["HSE06 relaxation and search for lower electronic states in our DFT code, 2 runs (170 atoms): 31 to 32 s each on one H100.", "HSE06 relaxation and search for lower electronic states in our DFT code (170 atoms): 1,228 s on 32 vCPUs (AMD EPYC 9755).", "HSE06 in our DFT code: both charges' relaxations, the points of both curves, and the searches for lower electronic states (170 atoms): 244 s on one H100.", "HSE06 relaxation of the perfect supercell, and band edges in the primitive cell, in our DFT code (170 atoms): 19 s on one H200.", "HSE06 electron–phonon couplings with the band edges in our DFT code (170 atoms): 218 s on one H100.", "DD-r²SCAN in our DFT code: both charges' relaxations, the points of both curves, and the searches for lower electronic states (170 atoms): 392 s on one H100.", "DD-r²SCAN relaxation of the perfect supercell, and band edges in the primitive cell, in our DFT code (170 atoms): 17 s on one H200.", "HISS in our DFT code: both charges' relaxations, the points of both curves, and the searches for lower electronic states (170 atoms): 358 s on one H100.", "HISS relaxation of the perfect supercell, and band edges in the primitive cell, in our DFT code (170 atoms): 51 s on one H200.", "r²SCAN in our DFT code: both charges' relaxations, the points of both curves, and the searches for lower electronic states (170 atoms): 1,244 s on 32 vCPUs (AMD EPYC 9755).", "r²SCAN relaxation of the perfect supercell, and band edges in the primitive cell, in our DFT code (170 atoms): 20 s on 32 vCPUs (AMD EPYC)."]}